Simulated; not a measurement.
{"formula": "Mn3Co", "space_group": "Cmcm", "property": "electric field gradients and quadrupole couplings", "method": {"name": "r²SCAN", "program": "dft", "known_error": "In our tests on 74 crystals, none a known magnet or with a U, 83 quadrupole couplings lay typically 10% from the measured ones, but small ones can be far off, and in four salts with nearly degenerate d orbitals Fe's Mössbauer splittings were mostly 1.6 to 3 times too large."}, "notes": ["The gradients are for atoms at rest. Vzz is the tensor's principal value of largest size. A coupling is the size of eQVzz/h, for the isotope's tabulated quadrupole moment Q (Stone, IAEA, INDC(NDS)-0833, 2021). A site's number counts its element's sites in the structure's order.", "The gradients are those of the magnetic state, whose order, uneven filling of the orbitals or slight distortion can give a site a gradient or an asymmetry that the structure's symmetry forbids. Where it makes a site's atoms differ, the largest is given. An NQR line leaves out the hyperfine field of that order, which would split it.", "The remaining notes are on the crystal's structure and ground state.", "r²SCAN puts the magnetic metals Cr, Fe and Co too low in energy beside many of their compounds, so one that has been made can seem unstable, most of all where that element is among its competing phases.", "A non-collinear magnetic order, of which none was calculated, may be lower.", "r²SCAN can give a metal moments that are too large, or that the real one lacks, and can choose the wrong order.", "r²SCAN's large moments on Mn made several metals' volumes over 5% too large in our tests."], "caution": "Some of these results are doubtful; see the notes after them.", "values": {"sites": {"Mn1": {"Vzz_1e21_V_per_m2": -1.87, "asymmetry": 0.18, "isotope": "55Mn", "quadrupole_coupling_size_MHz": 14.9, "highest_NQR_line_MHz": 4.45}, "Mn2": {"Vzz_1e21_V_per_m2": 2.44, "asymmetry": 0.25, "isotope": "55Mn", "quadrupole_coupling_size_MHz": 19.5, "highest_NQR_line_MHz": 5.78}, "Co": {"Vzz_1e21_V_per_m2": -1.06, "asymmetry": 0.54, "Vzz_axis": "along c", "isotope": "59Co", "quadrupole_coupling_size_MHz": 10.8, "highest_NQR_line_MHz": 2.24}}}, "structure": {"cell": {"a": 5.593, "b": 8.612, "c": 4.277}, "sites": [["Mn", "4c", 0, 0.147, 0.25], ["Mn", "8g", 0.2479, 0.3882, 0.25], ["Co", "4c", 0, 0.6324, 0.25]], "relaxed_in": "r²SCAN", "starting_structure": "a calculated one from the Materials Project"}, "ground_state": {"method": "r²SCAN", "program": "dft", "energy_above_hull_meV_per_atom": 64, "magnetic_order": "ferrimagnetic"}, "notes_on_the_results": {"notes": ["By Löwdin's projections, Co's d orbitals hold 7.87 electrons, and dxy + dx²−y² − (dxz + dyz)/2 − dz² is −0.01, with z along the axis of Vzz. These counts move charge from anions to cations, so they compare only between sites with like neighbours, and to about 0.03 electron. A positive imbalance makes Vzz more positive, but uneven p orbitals, which aren't counted, often outweigh it.", "At Mn1 and Mn2, a coarser mesh of k-points may change the gradient by up to a quarter, or by 0.04 × 10²¹ V/m² where it is small.", "The remaining notes are on the crystal's structure and ground state.", "The crystal's relaxation began in space group P6_3/mmc with 8 atoms in the primitive cell, and didn't keep that symmetry."]}, "run_times": {"this_property": ["r²SCAN single point with electric field gradients, 2 runs (8 atoms, spin-polarised): 62 s (1,944 k-points) and 2.1 min (4,096 k-points) on 16 vCPUs (AMD EPYC).", "r²SCAN single point (8 atoms, 864 k-points, spin-polarised): 52 s on 16 vCPUs (Intel Xeon).", "Together these used 63 vCPU-minutes."]}}